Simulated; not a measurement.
{"formula": "Ba2MgIn2", "space_group": "C2/m", "property": "optical response and colour of a metal", "method": {"name": "r²SCAN", "program": "dft", "known_error": "In our tests on 21 metals, its reflectance near 633 nm missed the measured one by 4 percentage points in the median, but by 19 to 28 in copper, TiN and AuAl₂, and in an earlier test by 38 in VN."}, "notes": ["The spectrum is that of independent particles, without local fields or spin–orbit coupling. The free electrons' damping isn't calculated, but taken as 0.1 eV. The transitions between bands are smeared by 0.1 eV, and their lifetimes, which would smooth peaks and dips, are left out.", "A reflectance is a flat surface's at normal incidence, and the colour is that of its mirror reflection in daylight. They and ε are means over polarisations. The film is free-standing and has that mean ε, and the sunlight is AM1.5G. The sphere is far smaller than the wavelength, and a value for a range is a mean over photon energy.", "The lowest plasmon is taken as the first energy at which ε₁ rises through zero with an ε₂ under 2, or under 5 if that zero is sharp. The strongest peak of energy loss can lie far higher. Over 8 eV ε₁ often grazes zero, so the plasmon can be many eV wide, and another zero could have counted. Its energy hasn't been tested against measurement."], "structure": {"cell": {"a": 12.191, "b": 5.38, "c": 12.513, "beta": 116.91}, "sites": [["Ba", "4i", 0.0876, 0, 0.3865], ["Ba", "4i", 0.3155, 0, 0.8292], ["Mg", "4i", 0.3604, 0, 0.1383], ["In", "4i", 0.0798, 0, 0.941], ["In", "4i", 0.3876, 0, 0.3902]], "relaxed_in": "r²SCAN", "starting_structure": "a calculated one from the Alexandria database"}, "values": {"unscreened_plasma_energy_of_free_electrons_eV": 2.18, "least_unscreened_plasma_energy_over_polarisations_eV": 1.83, "polarisation_of_plasmon_and_onset": "in the direction in which the crystal conducts best", "lowest_plasmon_eV": 9.74, "interband_onset_eV": null, "reflectance_percent": {"450 nm": 50, "550 nm": 51, "633 nm": 48, "650 nm": 48}, "permittivity_at_633_nm": {"ε1": 1.4, "ε2": 16}, "interband_ε2": {"0.5 eV": 41, "0.75 eV": 30, "1 eV": 23, "1.25 eV": 18, "1.5 eV": 18, "2 eV": 17, "3 eV": 9.8, "5 eV": 3.8}, "colour_CIELAB": {"L*": 76, "a*": -1, "b*": 1, "C*": 2}, "sunlight_absorbed_by_an_opaque_piece_percent": 48, "daylight_through_a_10_nm_film_percent": 30, "width_of_hyperbolic_range_eV": 0.0, "absorption_of_a_small_sphere_in_water_um2_per_um3": {"400 to 700 nm": 20, "700 to 1350 nm": 7.7}, "mean_interband_ε2_from_800_to_2500_nm": 24}, "ground_state": {"method": "r²SCAN", "program": "dft", "energy_above_hull_meV_per_atom": 35, "magnetic_order": "none"}, "notes_on_the_results": {"notes": ["The free electrons' plasma energy is 2.18 eV (2.5 along b, 2.1 at 29° from c and 1.8 at 56° from a). The plasmon is given for light polarised in the direction in which the crystal conducts best. That polarisation's ε₁ first rises through zero at 1.44 eV, but with an ε₂ of 12 that is too damped to count as a plasmon. The lowest zero that is sharp, or has little loss, is the plasmon at 9.74 eV.", "For light polarised in the direction in which the crystal conducts best, the ε₂ of the transitions between bands is already over 1 at 0.3 eV, the lowest energy that is looked at, so no onset is given. A clear window, in which it stays under 1 just above the plasmon, is looked for only where the plasmon lies under 5 eV.", "At 633 nm, by axis, ε is 0.29 + 20i perpendicular to the bc plane, 1.1 + 18i along c and 2.7 + 11i along b. Depending on the polarisation, the reflectance runs from 39 to 55%, a contrast of 16 points.", "The absorption of a small sphere of it in water has no strong, clear peak between 0.5 and 5 eV, but rises to 131 μm² per μm³ by 5 eV. The sphere's plasmon needs ε₁ near −3.5 and a small ε₂.", "From 0.45 eV to 1.43 eV, ε₁ is negative for one polarisation and positive for another, and that is the widest of several such stretches. But to count as hyperbolic it has to be larger in size than ε₂ in both, and no such range is 0.05 eV wide. Within that stretch it comes nearest at 0.84 eV, where ε is −7.3 + 25i along b and 9.5 + 29i at 6° from a."]}, "run_times": {"this_property": ["r²SCAN single point with independent-particle optics (10 atoms, 192 k-points, 174 bands, k·p interpolation between the k-points): 69 s on 16 vCPUs (AMD EPYC)."]}}